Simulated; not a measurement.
{"formula": "WPd2Pt2", "space_group": "C2/m", "property": "relaxed structure and formation energy", "method": {"name": "r²SCAN", "program": "our DFT code", "known_error": "On alloys and other crystals with few anions or none in our tests, it missed measured formation enthalpies by 0.05 eV per atom and volumes by 1.5% on average. Its competing phases and elements may have used any of our builds. Put on one zero, their energies agreed within 0.13 meV per atom in nine of ten, but about one magnetic run in fifty ended in another state."}, "notes": ["A learned potential took the relaxation's first steps, and DFT finished it. No distortion of lower symmetry was looked for, except any that an order of spins or orbitals brings, so the crystal may be unstable against one.", "The values with spin–orbit coupling rest on a further run, with no atom moved. All the others leave it out. In our tests on six compounds, our DFT code and VASP differed by 0.01 eV per atom on average in the coupling's effect on the formation energy.", "The hull is built from a list of measured and predicted phases of these elements, in the same method. Most of those were relaxed by a learned potential and then loosely by DFT, which in a few left the potential's cell as it was.", "In our tests the cohesive energies of 22 transition metals missed by 0.4 eV per atom on average, and a compound carries its elements' errors in proportion.", "The states at the Fermi level are averaged over about 0.1 eV.", "The formation energy is relative to bcc W, fcc Pd (ferromagnetic in r²SCAN, unlike the real metal; the moments lower that metal by about 10 meV per Pd atom) and fcc Pt.", "Our list of phases has no other structure of this formula, so none was compared."], "structure": {"cell": {"a": 8.737, "b": 3.876, "c": 6.164, "beta": 134.07}, "sites": [["W", "2a", 0, 0, 0], ["Pd", "4i", 0.2033, 0, 0.5997], ["Pt", "4i", 0.3988, 0, 0.1901]], "relaxed_in": "r²SCAN", "before_relaxation": {"source": "a calculated one from the Alexandria database", "space_group": "C2/m", "cell": {"a": 8.808, "b": 3.915, "c": 6.217, "beta": 134.21}, "sites": [["W", "2a", 0, 0, 0], ["Pd", "4i", 0.2032, 0, 0.5997], ["Pt", "4i", 0.3985, 0, 0.1898]]}}, "values": {"formation_energy_eV_per_atom": -0.208, "energy_above_hull_meV_per_atom": 23, "cohesive_energy_eV_per_atom": 5.71, "band_gap_eV": 0.0, "states_at_fermi_level_per_eV_per_atom": 0.7, "unenhanced_sommerfeld_coefficient_mJ_per_K2_per_mol_of_atoms": 1.64, "density_g_per_cm3": 17.42, "volume_Å3_per_atom": 15.0, "magnetic_order": "none", "formation_energy_with_spin_orbit_eV_per_atom": -0.195, "band_gap_with_spin_orbit_eV": 0.0, "states_at_fermi_level_with_spin_orbit_per_eV_per_atom": 0.69, "dimensions_of_bonding": 3, "is_polar": false, "nearest_neighbours_Å": {"Pd–Pd": 2.71, "W–Pt": 2.71}, "neighbours": {"W": "6 Pt (4 at 2.71 and 2 at 2.80 Å) and 6 Pd at 2.77 Å [cuboctahedron]", "Pd": "3 Pd (2 at 2.71 and 1 at 2.84 Å), 6 Pt (2 at 2.74 and 4 at 2.80 Å) and 3 W at 2.77 Å [cuboctahedron]", "Pt": "3 W (2 at 2.71 and 1 at 2.80 Å), 6 Pd (2 at 2.74 and 4 at 2.80 Å) and 3 Pt (2 at 2.74 and 1 at 2.88 Å) [cuboctahedron]"}, "shortest_distances_of_other_pairs_Å": {"W–W": 3.88}, "lowest_mixture_of_other_formulas": [{"formula": "WPd6Pt2", "space_group": "C2/m", "share_of_atoms": 0.6, "formation_energy_eV_per_atom": -0.153, "structure_is_from": "Alexandria"}, {"formula": "WPt2", "space_group": "Immm", "share_of_atoms": 0.4, "formation_energy_eV_per_atom": -0.348, "structure_is_from": "the Materials Project"}], "energy_above_that_mixture_meV_per_atom": 23}, "notes_on_the_results": {"notes": ["No lower state came from starting with parallel or opposed spins."]}, "run_times": {"relaxation_and_ground_state": ["The learned potential PET-MAD, first guess at the structure, which DFT may not use (5 atoms): 18 s on 4 vCPUs (AMD EPYC).", "Our DFT code, r²SCAN single point, 8 runs (5 atoms): from 10 s (480 k-points, light settings) to 25 s (1,215 k-points) on 4 vCPUs (Intel Xeon), summing to 2.2 min.", "Our DFT code, r²SCAN single point, 4 runs (10 atoms, spin-polarised, light settings): from 13 s (243 k-points) to 19 s (240 k-points) on 16 vCPUs (Intel Xeon), summing to 63 s.", "Our DFT code, r²SCAN relaxation, 2 runs (5 atoms): 9 s (1,215 k-points, 3 steps) and 14 s (500 k-points, 5 steps) on 16 vCPUs.", "Our DFT code, r²SCAN single point with band energies (5 atoms, 640 k-points, bands at 807 k-points): 13 s on 16 vCPUs (Intel Xeon).", "Our DFT code, r²SCAN single point with density of states (5 atoms, 288 k-points, 2,304-point k-mesh for the density of states): 7 s on 16 vCPUs (Intel Xeon).", "Our DFT code, r²SCAN+SOC single point with density of states (5 atoms, 288 k-points, 2,304-point k-mesh for the density of states): 16 s on 16 vCPUs (AMD EPYC).", "Together these used 42 vCPU-minutes."]}}